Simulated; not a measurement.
{"formula": "Y2CS", "space_group": "R-3m", "property": "refractive index and optical absorption", "method": {"name": "r²SCAN by independent particles, moved to HSE06's gap, without excitons, local fields, phonons or spin–orbit coupling", "program": "dft", "known_error": "In our tests on 54 crystals with direct gaps over 1.2 eV, it missed the refractive index measured below the gap by 3% on average, while Abbe numbers were about a quarter too high, and absorption near the edge was often only half the measured."}, "notes": ["Coordinates of k are in the reciprocal axes of the conventional cell."], "caution": "Some of these results are doubtful; see the notes after them.", "values": {"refractive_index_at_long_wavelengths": 3.55, "electronic_permittivity": 12.6, "refractive_index_at_589_nm": 3.17, "refractive_index_at_589_nm_by_polarisation": {"across c": 3.07, "along c": 3.36}, "birefringence_at_long_wavelengths": 0.303, "birefringence_at_589_nm": 0.298, "abbe_number": null, "onset_of_direct_absorption_at_1_per_μm_eV": 0.74, "onset_above_band_gap_eV": 0.31, "onset_of_direct_absorption_at_10_per_μm_eV": 1.05, "direct_absorption_at_589_nm_per_μm": 24, "efficiency_of_an_ideal_solar_cell_0.5_μm_thick_by_direct_absorption_percent": 9.6}, "structure": {"cell": {"a": 3.72, "c": 19.074}, "sites": [["Y", "6c", 0, 0, 0.263], ["C", "3a", 0, 0, 0], ["S", "3b", 0, 0, 0.5]], "relaxed_in": "r²SCAN", "starting_structure": "a calculated one from the Alexandria database"}, "ground_state": {"method": "r²SCAN", "program": "dft", "energy_above_hull_meV_per_atom": 0, "magnetic_order": "none"}, "notes_on_the_results": {"notes": ["Every transition is moved up by 0.37 eV, which makes the least direct gap 0.74 eV, as in HSE06. The band gap in HSE06 is 0.43 eV, and without phonons nothing is absorbed between the two.", "The transition across r²SCAN's least direct gap, at the zone-boundary point k = (0, 0.5, 1), is allowed: its Kane energy 2|p|²/m is 1.03 eV, as a mean over polarisations (1.5 across c and 0.00 along c).", "Some polarisation reaches 1 per μm at 0.74 eV, and at 0.96 eV all of them do, a spread of 0.22 eV. By axis, it is first reached at 0.74 eV across c and 0.96 eV along c.", "Up to 8 eV, the mean ε₂, smoothed, has peaks of 7.4 at 1.2 eV, 7.4 at 2.5 eV, 7.4 at 5.5 eV and 8.6 at 6.5 eV.", "Light of 589 nm lies above the direct gap, so the index there is the real part of a complex one, which we haven't tested and which can change fast with the wavelength. The mean index doesn't rise from 656 nm to 486, where it is 3.23 and 2.92, so it has no Abbe number.", "Sunlight (AM1.5G) offers 66.8 mA/cm² above the band gap of 0.43 eV, of which a film 500 nm thick on a mirror, with no reflection at its front, absorbs 58.2 by direct transitions. With only the radiative loss of a perfect absorber with that gap, a film's efficiency would be 9.6%. That is as uncertain as the absorption near the edge.", "The shift exceeds the gap that it corrects, so the strength of the absorption near the edge is uncertain.", "The onsets share the error of HSE06's gap. In our tests on 27 semiconductors to which it gave under 1 eV, HSE06 missed the measured gap by 0.2 eV on average.", "The remaining notes are on the crystal's structure and ground state.", "In r²SCAN, a gap as narrow as this crystal's is often half the real one, or less."]}, "run_times": {"this_property": ["HSE06 single point with band energies, 2 runs (4 atoms, 196 k-points): 10 s (bands at 1 k-point) and 18 s (bands at 5 k-points) on 16 vCPUs.", "r²SCAN single point with independent-particle optics, 2 runs (4 atoms, 500 k-points): 6 s (1 k-point for the optics, 16 empty bands) and 3.0 min (26 empty bands) on 4 vCPUs (AMD EPYC).", "Together these used 20 vCPU-minutes."]}}